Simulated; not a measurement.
{"material": "amorphous SiO₂/largely crystalline HfO₂ with an oxide layer of P", "family": "dipole layers between amorphous silica and largely crystalline hafnia", "design": {"dopant": "P", "codopant": null, "share": 50}, "added_cations_1e14_per_cm2": {"P": 7.26}, "method": "Learned potentials made this structure. NEP89 quenched the two films, and PET-MAD relaxed them, and then, with every mass set to 25 u, melted the middle of the stack at 5000 K, held it at 3200 K for 4.5 ps, cooled it to 1400 K in 9 ps and then to 100 K, and relaxed it. r²SCAN at 500 eV (PAW, Γ point, dipole correction) then relaxed it for up to 12 steps, towards 0.12 eV/Å. Atoms tagged 0 stayed where the potentials put them, and those tagged 2 moved as one body. The undoped stacks' and crystalline oxides' values were calculated beforehand in the DFT code, with the same PAW files. A threshold shift is the vacuum step of a blank, which is the same stack with a layer of HfO₂, less this stack's. In trials with P alone, no chain of bonds joined the silica to the hafnia in 3 of 16 cells. The shift of such a cell is that of two separate faces with the oxide between them, and not of a bonded gate stack.", "check_against_measurements": "This method missed its check: for six elements, differences between mean shifts were 0.32 V off, where 0.25 was allowed and predicting no change gives 0.44. That supports a large change's direction, and not its size. The other quantities are unchecked. No measured shift was compared for P.", "limits": "There is no silicon channel, gate metal or fixed charge, and the layer was put at the interface by hand. The potentials have no explicit long-range electrostatics. PET-MAD's energies favour large dipoles more than r²SCAN's do, so it probably exaggerates differences between layers. The slab's free faces can set its gap. The melt's height is fixed by an assumed volume for each oxide, which the added thickness mostly repeats.", "note": "This is one small glass. Its step scatters from glass to glass by 0.6 to 1.2 V, depending on the layer, so only the mean of many is a prediction. A state's shares are as the DFT code divides it among the atoms, and another division would give other shares.", "zero_of_the_shifts": "The blank only adds HfO₂ to HfO₂, which should shift nothing, yet its vacuum step lies 0.26 ± 0.05 V from that of the stack with no layer, for an unknown cause. So the zero of these shifts is unsure by about that much, and those from the blank were mostly more negative than the measured ones.", "threshold_shift_of_all_cells_V": {"mean": -0.386, "standard_error": 0.126, "cells": 123, "mean_from_the_stack_with_no_layer": -0.117}, "r2SCAN": {"vacuum_step_hafnia_less_silica_eV": -1.531, "slab_gap_eV": 3.456, "highest_filled_state_shares": {"O": 0.94, "Si": 0.0, "Hf": 0.02, "P": 0.04}, "lowest_empty_state_shares": {"O": 0.48, "Si": 0.0, "Hf": 0.52, "P": 0.0}, "threshold_shift_V": 0.165, "largest_force_left_eV_per_angstrom": 0.097, "dopants": {"P": {"effective_coordination_number": 3.91, "oxygen_bond_angstrom": 1.534, "share_of_its_oxygens_on_Si": 0.17, "share_of_its_oxygens_on_Hf": 0.7}}, "Si_O_Si_bridges": 45, "oxygens_on_one_Si": 6, "O_O_bonds": 0}, "structure_from_the_learned_potentials": {"cell_angstrom": [10.5, 10.5, 30.0], "elements": "O O O O O Si Si O Si Si Si Si O O O O O O Si O O O Si O Si Si O Si Si O O O O O O Si O O O O Si O O O O Si Si Si O O O Si Si Si O O O O O O O Si O O O Si O O Si Si O O Hf O O O Hf Hf O O O O Hf O O Hf O O Hf O Hf O O O Hf O O O O O Hf Hf O O O O O O O Hf O O O O O O O Hf Hf Hf Hf O O O O O Hf O O Hf Hf O O Hf Hf O O Hf Hf O Hf Hf O O P P P P O P O O P O O O O O O O O O O O O P O P O O O O", "tags": "0001110111010010110000111011001110100011000101001010110000100111100011111221121121211121112222111222211222222112111211222111222222121121121112211111111111111111111111111111", "positions_angstrom": [[0.65, 7.372, 8.481], [7.923, 1.244, 8.71], [8.606, 9.774, 5.696], [5.828, 1.599, 15.086], [3.16, 0.003, 10.716], [7.913, 6.654, 9.877], [7.054, 9.508, 6.139], [6.667, 6.815, 10.911], [8.121, 2.81, 9.049], [6.183, 6.052, 12.261], [3.577, 5.791, 7.072], [1.764, 10.318, 15.173], [9.646, 9.429, 8.004], [1.666, 3.479, 5.144], [8.98, 7.85, 9.971], [0.365, 2.667, 7.243], [0.213, 4.077, 11.993], [2.614, 6.541, 10.993], [6.63, 6.561, 6.875], [2.725, 1.775, 6.766], [2.504, 6.864, 6.472], [7.392, 6.573, 8.319], [1.55, 1.067, 13.153], [0.991, 0.833, 11.633], [6.072, 3.065, 11.28], [6.426, 0.661, 8.447], [5.48, 0.333, 9.663], [9.983, 4.41, 10.565], [10.016, 9.482, 6.436], [9.395, 3.806, 5.372], [9.464, 3.003, 9.93], [8.654, 5.324, 10.469], [9.573, 7.052, 13.191], [0.58, 0.2, 6.253], [4.652, 2.268, 11.173], [1.262, 1.297, 7.256], [8.175, 3.65, 7.685], [7.003, 2.709, 5.445], [6.756, 3.265, 9.833], [2.548, 3.961, 10.779], [0.353, 3.848, 6.096], [1.536, 0.612, 8.684], [5.041, 6.431, 7.163], [5.528, 0.056, 12.19], [3.737, 4.37, 6.326], [3.135, 6.403, 12.539], [5.783, 1.675, 5.755], [3.136, 2.977, 5.761], [7.047, 2.06, 12.149], [4.432, 2.27, 5.028], [2.696, 0.048, 13.801], [7.929, 3.869, 6.098], [2.197, 5.33, 9.939], [1.58, 0.101, 10.272], [6.676, 9.743, 7.712], [6.801, 7.912, 5.97], [5.627, 1.62, 7.389], [6.175, 0.134, 5.313], [4.717, 6.633, 12.64], [0.434, 5.36, 6.713], [0.163, 8.031, 6.019], [10.224, 8.496, 9.201], [0.734, 9.237, 10.221], [5.922, 4.468, 12.006], [2.517, 7.467, 13.645], [0.928, 6.899, 6.926], [2.892, 5.455, 8.503], [7.207, 5.324, 5.988], [4.604, 0.656, 10.947], [1.822, 3.873, 12.252], [0.608, 5.16, 9.688], [2.53, 5.033, 13.126], [8.58, 5.444, 17.284], [1.408, 0.155, 22.959], [10.152, 8.26, 24.97], [5.314, 8.966, 17.743], [6.85, 8.553, 16.574], [3.155, 1.572, 23.443], [2.117, 9.108, 19.705], [10.196, 6.995, 21.081], [6.656, 0.202, 24.914], [8.401, 1.178, 18.91], [10.153, 6.82, 23.446], [4.807, 9.169, 20.506], [3.997, 0.525, 18.807], [7.27, 4.937, 20.879], [4.904, 7.935, 23.156], [1.673, 1.444, 18.985], [1.254, 0.229, 20.678], [1.892, 5.238, 19.879], [4.904, 9.408, 24.544], [8.415, 5.407, 22.96], [3.154, 0.203, 24.916], [8.401, 7.933, 23.158], [5.15, 2.83, 16.455], [3.046, 1.094, 21.344], [6.382, 2.289, 17.924], [6.65, 8.261, 24.972], [4.904, 2.686, 23.152], [6.656, 5.451, 24.915], [4.905, 4.158, 24.543], [1.506, 7.114, 20.226], [8.652, 3.414, 17.763], [10.157, 5.452, 24.92], [3.155, 5.453, 24.918], [3.155, 8.263, 24.97], [8.416, 0.155, 22.96], [1.407, 5.405, 22.96], [10.157, 0.201, 24.918], [8.662, 7.81, 19.915], [8.314, 5.692, 19.447], [8.405, 2.684, 23.157], [1.257, 7.217, 18.044], [10.2, 1.374, 21.303], [2.538, 5.114, 17.292], [1.404, 7.933, 23.159], [9.999, 9.497, 20.243], [3.398, 8.94, 17.933], [3.153, 6.823, 23.445], [6.652, 6.822, 23.446], [1.405, 9.408, 24.545], [4.807, 4.48, 15.172], [7.443, 9.258, 20.225], [3.737, 2.893, 19.437], [4.909, 0.159, 22.959], [10.156, 3.011, 24.967], [8.405, 9.407, 24.545], [6.653, 3.012, 24.969], [1.407, 2.684, 23.156], [1.407, 4.157, 24.545], [8.474, 0.351, 20.777], [3.157, 3.011, 24.969], [8.229, 7.561, 17.843], [4.93, 7.274, 20.704], [6.654, 1.574, 23.444], [6.911, 6.943, 21.295], [6.64, 1.244, 21.326], [8.408, 4.157, 24.544], [4.862, 0.515, 20.808], [5.379, 5.199, 20.218], [3.635, 4.939, 19.072], [10.156, 1.57, 23.443], [4.906, 5.408, 22.958], [3.13, 6.999, 21.426], [8.503, 6.889, 14.177], [2.066, 7.62, 15.098], [6.562, 0.239, 15.054], [5.624, 5.324, 16.164], [7.492, 0.03, 16.252], [7.066, 0.48, 12.248], [3.847, 7.047, 18.97], [0.047, 5.137, 17.4], [3.101, 1.782, 18.573], [7.202, 6.175, 13.516], [7.501, 3.204, 19.958], [2.441, 10.28, 16.625], [2.128, 2.566, 13.12], [3.187, 7.816, 16.09], [1.078, 8.796, 15.072], [7.94, 8.136, 14.878], [5.624, 9.565, 15.055], [6.96, 4.542, 16.258], [8.881, 5.972, 15.397], [0.625, 0.851, 14.537], [1.233, 6.384, 15.609], [1.295, 5.945, 17.164], [3.345, 2.258, 17.112], [7.767, 2.518, 18.593], [7.47, 0.288, 13.767], [7.962, 10.303, 11.333], [5.788, 6.794, 16.068], [5.032, 4.792, 17.526]]}, "structure_after_r2SCAN": {"cell_angstrom": [10.5, 10.5, 30.0], "elements": "O O O O O Si Si O Si Si Si Si O O O O O O Si O O O Si O Si Si O Si Si O O O O O O Si O O O O Si O O O O Si Si Si O O O Si Si Si O O O O O O O Si O O O Si O O Si Si O O Hf O O O Hf Hf O O O O Hf O O Hf O O Hf O Hf O O O Hf O O O O O Hf Hf O O O O O O O Hf O O O O O O O Hf Hf Hf Hf O O O O O Hf O O Hf Hf O O Hf Hf O O Hf Hf O Hf Hf O O P P P P O P O O P O O O O O O O O O O O O P O P O O O O", "tags": "0001110111010010110000111011001110100011000101001010110000100111100011111221121121211121112222111222211222222112111211222111222222121121121112211111111111111111111111111111", "positions_angstrom": [[0.65, 7.372, 8.481], [7.923, 1.244, 8.71], [8.606, 9.774, 5.696], [5.021, 1.577, 14.834], [3.073, 0.001, 10.724], [7.834, 6.74, 9.88], [7.054, 9.508, 6.139], [6.518, 7.001, 10.799], [8.056, 2.818, 9.048], [5.842, 6.23, 12.053], [3.577, 5.791, 7.072], [1.052, 10.395, 14.971], [9.646, 9.429, 8.004], [1.666, 3.479, 5.144], [8.945, 7.894, 9.968], [0.365, 2.667, 7.243], [0.068, 4.254, 11.983], [2.323, 6.62, 10.855], [6.63, 6.561, 6.875], [2.725, 1.775, 6.766], [2.504, 6.864, 6.472], [7.392, 6.573, 8.319], [1.221, 1.23, 13.036], [0.864, 1.011, 11.467], [5.807, 3.237, 11.125], [6.426, 0.661, 8.447], [5.423, 0.305, 9.615], [9.84, 4.48, 10.539], [10.016, 9.482, 6.436], [9.395, 3.806, 5.372], [9.338, 3.041, 9.992], [8.514, 5.395, 10.495], [9.069, 7.275, 12.984], [0.58, 0.2, 6.253], [4.459, 2.347, 10.912], [1.262, 1.297, 7.256], [8.175, 3.65, 7.685], [7.003, 2.709, 5.445], [6.659, 3.276, 9.762], [2.387, 4.026, 10.762], [0.353, 3.848, 6.096], [1.536, 0.612, 8.684], [5.041, 6.431, 7.163], [5.391, 0.267, 12.128], [3.737, 4.37, 6.326], [2.846, 6.583, 12.392], [5.783, 1.675, 5.755], [3.136, 2.977, 5.761], [6.685, 2.412, 12.254], [4.432, 2.27, 5.028], [2.216, 0.149, 13.797], [7.929, 3.869, 6.098], [2.036, 5.346, 9.85], [1.513, 0.13, 10.247], [6.676, 9.743, 7.712], [6.801, 7.912, 5.97], [5.627, 1.62, 7.389], [6.175, 0.134, 5.313], [4.416, 6.91, 12.447], [0.434, 5.36, 6.713], [0.163, 8.031, 6.019], [10.212, 8.496, 9.201], [0.687, 9.255, 10.24], [5.464, 4.703, 11.638], [2.042, 7.633, 13.378], [0.928, 6.899, 6.926], [2.892, 5.455, 8.503], [7.207, 5.324, 5.988], [4.492, 0.724, 10.83], [1.664, 4.007, 12.229], [0.459, 5.115, 9.562], [2.377, 5.192, 13.058], [8.022, 5.512, 17.021], [0.52, 0.22, 22.564], [9.265, 8.325, 24.574], [4.537, 9.014, 17.399], [6.062, 8.538, 16.252], [2.268, 1.636, 23.047], [1.18, 9.118, 19.371], [9.362, 7.066, 20.722], [5.769, 0.266, 24.519], [7.495, 1.262, 18.564], [9.266, 6.885, 23.05], [3.814, 9.231, 20.012], [3.145, 0.612, 18.416], [6.462, 5.0, 20.509], [4.016, 7.999, 22.76], [0.797, 1.508, 18.632], [0.359, 0.279, 20.298], [1.126, 5.236, 19.455], [4.017, 9.473, 24.149], [7.528, 5.471, 22.564], [2.267, 0.267, 24.52], [7.514, 7.997, 22.762], [4.215, 2.851, 16.071], [2.169, 1.164, 20.945], [5.569, 2.38, 17.433], [5.763, 8.325, 24.577], [4.016, 2.751, 22.757], [5.768, 5.516, 24.519], [4.017, 4.222, 24.148], [0.659, 7.095, 19.823], [7.884, 3.472, 17.456], [9.27, 5.516, 24.524], [2.267, 5.518, 24.522], [2.268, 8.327, 24.575], [7.528, 0.219, 22.564], [0.519, 5.47, 22.565], [9.269, 0.265, 24.522], [7.79, 7.899, 19.595], [7.611, 5.722, 19.154], [7.517, 2.748, 22.762], [0.352, 7.124, 17.642], [9.308, 1.428, 20.921], [1.918, 5.212, 16.841], [0.516, 7.998, 22.764], [9.075, 9.564, 19.874], [2.635, 9.028, 17.701], [2.265, 6.887, 23.049], [5.764, 6.886, 23.05], [0.517, 9.472, 24.15], [4.338, 4.44, 14.787], [6.509, 9.316, 19.907], [2.896, 2.954, 18.96], [4.022, 0.224, 22.564], [9.269, 3.075, 24.571], [7.517, 9.471, 24.149], [5.765, 3.077, 24.573], [0.52, 2.748, 22.76], [0.519, 4.221, 24.149], [7.57, 0.417, 20.396], [2.269, 3.076, 24.574], [7.423, 7.593, 17.556], [4.077, 7.35, 20.336], [5.766, 1.638, 23.048], [6.068, 7.001, 20.912], [5.742, 1.326, 20.94], [7.52, 4.222, 24.149], [3.975, 0.567, 20.426], [4.564, 5.304, 19.829], [2.877, 5.002, 18.659], [9.268, 1.635, 23.048], [4.018, 5.472, 22.563], [2.271, 7.055, 21.036], [8.026, 7.043, 13.985], [1.424, 7.734, 14.78], [5.904, 0.312, 14.881], [5.01, 5.374, 15.817], [6.646, 0.063, 16.186], [6.863, 0.839, 12.31], [3.002, 7.103, 18.612], [-0.539, 4.931, 16.871], [2.201, 1.833, 18.157], [6.805, 6.18, 13.349], [6.524, 3.299, 19.529], [1.519, 10.315, 16.488], [1.899, 2.693, 13.121], [2.445, 7.951, 15.859], [0.406, 8.881, 14.684], [7.332, 8.243, 14.642], [5.073, 9.587, 14.628], [6.442, 4.886, 15.956], [8.473, 6.191, 15.209], [0.074, 1.01, 14.231], [0.612, 6.446, 15.178], [0.59, 5.913, 16.706], [2.382, 2.282, 16.68], [6.901, 2.606, 18.196], [7.073, 0.582, 13.851], [7.906, 10.802, 11.461], [4.915, 6.852, 15.666], [4.366, 4.775, 17.127]]}, "run_times": ["melt and quench of 2 cells with the learned potential PET-MAD, 64 runs (172 atoms): 2,562 to 6,478 s each on 4 vCPUs (AMD EPYC, Intel Xeon).", "r²SCAN relaxation, 127 runs (172 atoms): 106 to 929 s each on 16 vCPUs (AMD EPYC, Intel Xeon).", "HSE06 single point, 4 runs (172 atoms): 365 to 768 s each on 16 vCPUs (AMD EPYC, Intel Xeon)."]}